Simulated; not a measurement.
{"formula": "Y2ScCu3", "space_group": "P4/mmm", "property": "plasma frequency and Fermi velocity", "method": {"name": "r²SCAN", "program": "The DFT code and BoltzTraP2 26.3.1", "known_error": "In our tests on 28 metals, its plasma frequencies missed the measured ones by 13% in the median and were mostly too high, most of all in the magnets Fe and FeSn, at 1.7 and 2.6 times the measured."}, "notes": ["BoltzTraP2 interpolated the bands from 180 irreducible k-points. The sums over the Fermi surface are at 300 K, without spin–orbit coupling. The plasma frequency is Drude's, unscreened. All electrons are taken to have one mean free path λ, which isn't calculated. Correlations that make electrons heavier are left out."], "structure": {"cell": {"a": 3.389, "c": 10.15}, "sites": [["Y", "2g", 0, 0, 0.3262], ["Sc", "1a", 0, 0, 0], ["Cu", "1d", 0.5, 0.5, 0.5], ["Cu", "2h", 0.5, 0.5, 0.1433]], "relaxed_in": "r²SCAN", "starting_structure": "a calculated one from the Alexandria database"}, "values": {"plasma_frequency_eV": 4.97, "rms_fermi_velocity_1e5_m_per_s": 5.69, "resistivity_times_mean_free_path_1e-16_ohm_m2": 11.7, "lowest_plasma_frequency_eV": 4.45, "highest_plasma_frequency_eV": 5.21, "resistivity_times_mean_free_path_along_best_axis_1e-16_ohm_m2": 10.4, "resistivity_times_mean_free_path_along_worst_axis_1e-16_ohm_m2": 15.4}, "ground_state": {"method": "r²SCAN", "program": "dft", "energy_above_hull_meV_per_atom": 26, "magnetic_order": "none"}, "notes_on_the_results": {"notes": ["The plasma frequency is 5.21 eV in the ab plane and 4.45 along c, with a root mean square of 4.97. On their own k-mesh, these sums have 0.57 states per eV and atom at the Fermi level.", "The resistivity times λ is 10.4 × 10⁻¹⁶ Ω m² in the ab plane and 15.4 along c, with a harmonic mean of 11.7."]}, "run_times": {"this_property": ["r²SCAN single point with band energies, 2 runs (6 atoms, 384 k-points): 15 s (bands at 72 k-points) and 15 s (bands at 180 k-points) on 4 vCPUs (AMD EPYC).", "r²SCAN single point with band energies (6 atoms, 384 k-points, bands at 320 k-points): 8 s on 16 vCPUs (AMD EPYC).", "BoltzTraP2, band interpolation and Boltzmann transport, 2 runs (6 atoms, 6 bands): 8 s (180 irreducible k-points) and 10 s (72 irreducible k-points) on 4 vCPUs (AMD EPYC).", "Together these used 5.3 vCPU-minutes."]}}